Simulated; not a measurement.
{"formula": "Zr2RuPtBi2", "space_group": "I-42d", "property": "electronic permittivity and Born charges", "method": {"name": "HSE06 perturbation theory, with the ions held, on the structure from r²SCAN", "program": "dft", "known_error": "In our tests of HSE06 on 19 crystals without moments, the electronic permittivity was typically 2% from the measured one, and at worst 35% too low."}, "notes": ["The structure's stability wasn't tested in HSE06.", "The values leave out spin–orbit coupling."], "caution": "Some of these results are doubtful; see the notes after them.", "values": {"electronic_permittivity": null, "refractive_index": null, "principal_refractive_indices": null, "birefringence": null, "reflectance_below_the_gap": null, "electronic_polarisability_Å3_per_formula_unit": null, "electronic_permittivity_tensor": null, "born_charges_e": null}, "structure": {"cell": {"a": 6.461, "c": 12.878}, "sites": [["Zr", "8d", 0.2462, 0.25, 0.125], ["Ru", "4a", 0, 0, 0], ["Pt", "4b", 0, 0, 0.5], ["Bi", "8d", 0.7591, 0.25, 0.125]], "relaxed_in": "r²SCAN", "starting_structure": "a calculated one from the Open Quantum Materials Database"}, "ground_state": {"method": "r²SCAN", "program": "dft", "energy_above_hull_meV_per_atom": 0, "magnetic_order": "none"}, "notes_on_the_results": {"notes": ["Those differ slightly, which adds to the error of any difference between the runs, and can by itself fail a check.", "The numbers that follow are only as calculated, and are too unsure to count as results. The response to a field didn't converge with the k-points of our usual mesh, and no finer one was run.", "Electronic permittivity ε∞, with the ions held: 16.35 in the plane of a and b and 16.39 along c, with a mean of 16.36. Well below the gap and above the vibrations, the mean gives a refractive index of 4.045, and the birefringence is 0.005, with the higher index for a field along c.", "Born charges in e, as means over directions: Zr +3.08 (principal values +2.56, +3.00 and +3.68), Ru −6.61, Pt −3.51, Bi +1.98.", "Where the gap without exact exchange is narrow or closed, as it is here, HSE06's electronic permittivity can be far off.", "The remaining notes are on the crystal's structure and ground state.", "Spin–orbit coupling narrows the gap in r²SCAN little, if at all. In our tests on such compounds of Pb, Bi or Po, that gap was typically 20 to 30% narrower than HSE06's, which may itself be too wide."]}, "run_times": {"this_property": ["HSE06 single point (12 atoms, 32 k-points): 43 s on 16 vCPUs (Intel Xeon).", "HSE06 DFPT permittivity and Born charges with their ground state (12 atoms, 32 k-points): 14 min on 32 vCPUs (AMD EPYC).", "r²SCAN DFPT permittivity and Born charges with their ground state (12 atoms, 32 k-points): 5.3 min on 4 vCPUs (AMD EPYC).", "r²SCAN DFPT permittivity and Born charges with their ground state (12 atoms, 5×5×5 k-mesh, further k-points of its own for the field's response): 75 s on 16 vCPUs (AMD EPYC).", "Together these used 8.1 vCPU-hours."]}}